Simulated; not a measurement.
{"formula": "NaAsS2", "space_group": "P2_1/c", "property": "relaxed structure and ground state", "method": {"name": "rVV10", "program": "VASP 6.6.1", "in_general": "The crystal is relaxed with density functional theory in VASP, a plane-wave PAW code, using rVV10, a nonlocal van der Waals functional, with spin. DFT starts from a learned potential's guess (PET-MAD or PET-OMat) where that lies near the starting structure, and from the starting structure too where the guess goes far. A few collinear magnetic orders are tried wherever a moment survives, and the relaxation keeps the starting symmetry unless such an order lowers it. All this is at 0 K, for perfectly ordered crystals, without zero-point energy, spin–orbit coupling or a Hubbard U. VASP gives the energies, forces and stresses, and our own optimiser moves the atoms and the cell, with the stress corrected for the finite cutoff."}, "structure": {"cell": {"a": 5.744, "b": 11.468, "c": 5.643, "beta": 90.02}, "sites": [["Na", "4e", 0.0005, 0.1239, 0.263], ["As", "4e", 0.4477, 0.143, 0.7444], ["S", "4e", 0.0638, 0.1245, 0.7654], ["S", "4e", 0.4928, 0.6538, 0.1764]], "relaxed_in": "rVV10", "starting_structure": "a measured one from the Crystallography Open Database", "before_relaxation": {"space_group": "P2_1/c", "cell": {"a": 5.859, "b": 11.291, "c": 5.569, "beta": 92.95}, "sites": [["Na", "4e", 0.0095, 0.1246, 0.2687], ["As", "4e", 0.4606, 0.1416, 0.7779], ["S", "4e", 0.0922, 0.1242, 0.7753], ["S", "4e", 0.4768, 0.6607, 0.1303]]}}, "values": {"volume_Å3_per_atom": 23.23, "density_g_per_cm3": 2.9, "formation_energy_eV_per_atom": -0.662, "band_gap_eV": 1.14, "least_direct_gap_eV": 1.28, "magnetic_order": "none"}, "measured": ["Measured at an unlisted temperature: a = 5.859 Å, b = 11.291 Å, c = 5.569 Å and β = 92.95° (Palazzi and Jaulmes, Acta Crystallographica B 33, 908, 1977; COD 2107325). The relaxed volume is 1.0% larger. In the measured cell, the relaxed fractional coordinates put every atom within 0.28 Å of its measured place."], "notes_on_the_results": {"notes": ["Relaxed NaAsS₂: space group P2_1/c, 16 atoms in the primitive cell, 23.23 Å³ per atom, 2.90 g/cm³", "Neighbours: Na has 6 S at 2.83 to 2.95 Å [NaS₆ octahedron, angles 76 to 104°]. As has 3 S (1 at 2.22 and 2 at 2.40 Å) [AsS₃ trigonal pyramid]. S1 has 1 As at 2.22 Å and 4 Na at 2.83 to 2.91 Å. S2 has 2 As at 2.40 Å (102° apart) and 2 Na at 2.87 and 2.95 Å. The shortest Na–Na distance is 3.90 Å.", "DFT ends in this structure both from the starting structure and from a learned potential's guess.", "Formation energy: −0.662 eV per atom, from bcc Na (space group Im-3m), grey As (space group R-3m) and orthorhombic S₈ (space group Fddd).", "Magnetism: no moments survive from a start with parallel spins.", "Band gap (rVV10): 1.14 eV, indirect, from a point near k = (0.28, 0, −0.25) to the zone-boundary point k = (0.5, 0, 0). The least direct gap is 1.28 eV, at the zone-boundary point k = (0.5, 0, 0). Here k is in the reciprocal axes of the conventional cell."]}, "run_times": {"this_calculation": ["VASP, rVV10 single point, 3 runs (16 atoms): from 58 s (18 k-points, spin-polarised, light settings) to 85 s (64 k-points) on 32 vCPUs, summing to 3.7 min.", "The learned potential PET-OMat, finite-difference Hessian to precondition DFT's relaxation, 3 runs (16 atoms): 9 to 11 s each on 4 vCPUs (AMD EPYC), summing to 30 s.", "VASP, rVV10 relaxation, 3 runs (16 atoms): from 99 s (8 k-points, 5 steps) to 2.1 min (16 k-points, 4 steps) on 32 vCPUs (AMD EPYC), summing to 5.6 min.", "VASP, rVV10 single point with band energies (16 atoms, 24 k-points, bands at 120 k-points): 3.6 min on 32 vCPUs (AMD EPYC).", "Together these used 6.9 vCPU-hours."]}}